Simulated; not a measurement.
{"formula": "SnSb", "space_group": "Cmcm", "property": "relaxed structure and formation energy", "method": {"name": "r²SCAN+rVV10", "program": "dft"}, "notes": ["A learned potential took the relaxation's first steps, and DFT finished it. No distortion of lower symmetry was looked for, except any that an order of spins or orbitals brings, so the crystal may be unstable against one.", "The values with spin–orbit coupling rest on a further run, with no atom moved. All the others leave it out.", "The hull is built from a list of measured and predicted phases of these elements, in the same method. Most of those were relaxed by a learned potential and then loosely by DFT, which in a few left the potential's cell as it was.", "The states at the Fermi level are averaged over about 0.1 eV.", "The formation energy is relative to grey Sn and rhombohedral Sb."], "caution": "Some of these results are doubtful; see the notes after them.", "structure": {"cell": {"a": 5.98, "b": 6.683, "c": 5.96}, "sites": [["Sn", "4c", 0, 0.0371, 0.25], ["Sb", "4c", 0, 0.4675, 0.25]], "relaxed_in": "r²SCAN+rVV10", "before_relaxation": {"source": "a calculated one from the Alexandria database", "space_group": "Cmcm", "cell": {"a": 6.083, "b": 6.697, "c": 6.032}, "sites": [["Sn", "4c", 0, 0.0417, 0.25], ["Sb", "4c", 0, 0.4781, 0.25]]}}, "values": {"formation_energy_eV_per_atom": 0.011, "energy_above_hull_meV_per_atom": 25, "cohesive_energy_eV_per_atom": 3.12, "band_gap_eV": 0.0, "states_at_fermi_level_per_eV_per_atom": 0.35, "unenhanced_sommerfeld_coefficient_mJ_per_K2_per_mol_of_atoms": 0.84, "density_g_per_cm3": 6.71, "volume_Å3_per_atom": 29.77, "magnetic_order": "none", "formation_energy_with_spin_orbit_eV_per_atom": 0.012, "band_gap_with_spin_orbit_eV": 0.0, "states_at_fermi_level_with_spin_orbit_per_eV_per_atom": 0.35, "dimensions_of_bonding": 3, "is_polar": false, "nearest_neighbours_Å": {"Sn–Sb": 2.88}, "neighbours": {"Sn": "3 Sb (1 at 2.88 and 2 at 3.03 Å) and 2 Sn at 3.02 Å", "Sb": "3 Sn (1 at 2.88 and 2 at 3.03 Å) and 2 Sb at 3.01 Å"}, "lowest_mixture_of_other_formulas": [{"formula": "Sn4Sb3", "space_group": "R-3m", "share_of_atoms": 0.778, "formation_energy_eV_per_atom": -0.005, "structure_is_by_analogy": true}, {"formula": "SnSb3", "space_group": "R-3m", "share_of_atoms": 0.222, "formation_energy_eV_per_atom": -0.002, "structure_is_by_analogy": true}], "energy_above_that_mixture_meV_per_atom": 15}, "measured": ["Measured on SbSn (phase not stated): band gap 0 eV (a metal, no gap).", "Measured on SnSb (phase not stated): density 6.94 g/cm³.", "Measured on SnSb (Fm-3m): volume 28.79 Å³/atom (diffraction)."], "notes_on_the_results": {"notes": ["The crystal lies 25 meV per atom above another structure of this formula, one built by analogy with a form of GeAs, in space group C2/m. That structure has a formation energy of −0.014 eV per atom and 33.2 Å³ per atom, and is listed with 12 atoms in its primitive cell. On its own mesh of k-points, that structure's gap is 0.3 eV in r²SCAN+rVV10 (a full calculation, which looks between those k-points, may find it up to 1 eV narrower, or closed).", "Another structure of this formula, one from the Materials Project in space group Fm-3m, lies 19 meV per atom below the crystal.", "No moments survive from a start with parallel spins."], "on_the_method": {"known_error": "On compounds with a large volume per atom in our tests, it missed measured formation enthalpies by 0.06 eV per atom and volumes by 1.7% on average. Its competing phases and elements may have used any of our builds. Put on one zero, their energies agreed within 0.13 meV per atom in nine of ten, but about one magnetic run in fifty ended in another state."}}, "run_times": {"relaxation_and_ground_state": ["The learned potential PET-MAD, first guess at the structure, which DFT may not use (4 atoms): 13 s on 4 vCPUs (AMD EPYC).", "r²SCAN+rVV10 single point, 3 runs (4 atoms): from 7 s (72 k-points, spin-polarised) to 16 s (300 k-points, spin-polarised, light settings) on 4 vCPUs (Intel Xeon), summing to 34 s.", "r²SCAN+rVV10 relaxation (4 atoms, 288 k-points, 7 steps): 16 s on 4 vCPUs (Intel Xeon).", "r²SCAN+rVV10 relaxation (4 atoms, 1,936 k-points, 7 steps): 16 s on 16 vCPUs (AMD EPYC).", "r²SCAN+rVV10 single point with band energies (4 atoms, 392 k-points, bands at 310 k-points): 5 s on 16 vCPUs (AMD EPYC).", "r²SCAN+rVV10 single point with density of states (4 atoms, 1,372 k-points): 7 s on 16 vCPUs (AMD EPYC).", "r²SCAN+rVV10+SOC single point with density of states (4 atoms, 1,372 k-points): 16 s on 16 vCPUs (AMD EPYC).", "Together these used 16 vCPU-minutes."]}}